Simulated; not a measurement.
{"material": "monolayer InSe on Pd(100)", "family": "contacts to monolayer semiconductors", "design": {"channel": "InSe", "contact": "Pd", "face": "(100)"}, "system": "monolayer InSe on Pd(100)", "channel": "InSe", "contact": "Pd", "contact_structure": "fcc", "contact_face": "(100)", "method": "One unstrained sheet on a slab of the contact, relaxed in r²SCAN+rVV10 by our DFT code, with 0.1 eV of Gaussian smearing, from a structure that the learned potential PET-MAD had chosen and relaxed. The free sheet's HSE06 band edges, with spin–orbit shifts from r²SCAN in VASP, are placed by the electrostatic potential at the sheet's innermost atoms. The values are the cells' weighted mean.", "check_against_measurements": {"summary": "Against published spectra of 18 monolayers on clean conductors (such as those of Bruix et al.), hole barriers were 0.20 eV off (root mean square, and 0.64 at worst), and the change from one channel to another 0.13 eV off, while three monolayer transistors' electron barriers (Xing et al. and Liu et al.) were 0.16 to 0.63 eV under the calculated ones. The change from one contact to another is much less sure: in those spectra it was 0.23 eV off, no better than predicting no change (0.20), and in devices, mostly of thicker flakes that were calculated as one sheet, it was 0.34 eV off against 0.42, a gain that rests on one laboratory's series, with only 5 of 14 large calculated changes measured at half their size or more. One more measured contact gave no result, as its relaxation didn't settle. A later comparison, with one spectrum each of MoSSe, WSSe, PtTe₂, phosphorene, arsenene and PbI₂ (such as that of Sakano et al.), was worse: their hole barriers were 0.38 eV off (0.73 for phosphorene), and a change of channel 0.41 eV, against 0.73 for predicting none. Beyond those, only the dichalcogenides of Mo and W, PtSe₂, InSe and GaSe were compared. The other properties, the metallic compounds and most of the other contacts weren't.", "properties": {"electron barrier": {"bar": "missed, with an error of 0.23 eV in a change of contact in spectra, against 0.20 for predicting no change, though it met the bar in devices and, over all the spectra, for a change of channel", "least_change_taken_as_resolved": "0.45 eV"}, "hole barrier": {"bar": "missed, with an error of 0.23 eV in a change of contact in spectra, against 0.20 for predicting no change, though it met the bar in devices and, over all the spectra, for a change of channel", "least_change_taken_as_resolved": "0.45 eV"}}, "failed": {"a barrier's change between two contacts, against spectra": "an error in a change of 0.23 eV, against a bar of 0.40 and 0.20 for predicting no change, though it beat that against devices"}}, "limits": "This is an ideal, clean and static contact to an undoped sheet, unlike a metal that is evaporated straight onto one. The free sheet's edges are moved rigidly, which leaves out the contact's screening of the gap and the mixing of their states. Barriers read from transistors can be far lower. Only pure Fe, Co and Ni have spin, and no charge density wave is looked for. The sheet can shift one thin slab's work function by up to about 0.3 eV.", "caution": "Some of these results are doubtful; see the notes after them.", "definitions": "The electron barrier is the sheet's conduction edge less the Fermi level, and the hole barrier the Fermi level less its valence edge. The spacing is between the two facing planes of atoms. The work of separation parts the two without letting either relax.", "free_sheet": {"structure": "GaSe type", "lattice_A": [4.007, 4.007], "ionisation_energy_eV": 6.473, "electron_affinity_eV": 4.061}, "values": {"electron_barrier_eV": 0.627, "hole_barrier_eV": 1.785, "work_function_of_slab_underside_eV": 5.153, "vacuum_level_change_on_adding_sheet_eV": -0.41, "rigid_work_of_separation_J_per_m2": 1.38, "spacing_between_outer_planes_A": 2.12}, "cells": [{"contact_thickness": "5 planes", "contact_strains": [0.0303, -0.0086], "area_A2": 69.53, "weight": 0.5, "values": {"electron_barrier_eV": 0.62, "hole_barrier_eV": 1.792, "work_function_of_slab_underside_eV": 5.144, "vacuum_level_change_on_adding_sheet_eV": -0.41, "rigid_work_of_separation_J_per_m2": 1.388, "spacing_between_outer_planes_A": 2.119}, "largest_force_eV_per_A": 0.021, "structure_from_learned_potential": {"cell_A": [[4.007, 0.0, 0.0], [-2.004, 17.351, 0.0], [0.0, 0.0, 29.392]], "symbols": ["In", "In", "Se", "Se", "In", "In", "Se", "Se", "In", "In", "Se", "Se", "In", "In", "Se", "Se", "In", "In", "Se", "Se", "Pd", "Pd", "Pd", "Pd", "Pd", "Pd", "Pd", "Pd", "Pd", "Pd", "Pd", "Pd", "Pd", "Pd", "Pd", "Pd", "Pd", "Pd", "Pd", "Pd", "Pd", "Pd", "Pd", "Pd", "Pd", "Pd", "Pd", "Pd", "Pd", "Pd", "Pd", "Pd", "Pd", "Pd", "Pd", "Pd", "Pd", "Pd", "Pd", "Pd", "Pd", "Pd", "Pd", "Pd", "Pd"], "positions_A": [[3.058, 0.097, 20.934], [3.05, 0.14, 18.112], [3.064, 2.347, 22.335], [3.094, 2.484, 16.821], [5.066, 3.536, 21.082], [5.123, 3.525, 18.265], [5.057, 5.839, 22.392], [5.043, 5.823, 16.931], [3.055, 6.989, 21.099], [3.018, 6.944, 18.289], [3.07, 9.346, 22.292], [3.166, 9.157, 16.802], [5.072, 10.445, 20.947], [5.171, 10.353, 18.124], [5.039, 12.798, 22.157], [4.963, 12.668, 16.779], [3.036, 13.95, 20.864], [2.969, 13.928, 18.046], [3.056, 16.247, 22.18], [3.062, 16.297, 16.784], [1.961, 1.906, 14.696], [-0.023, 0.01, 14.73], [2.042, 5.779, 14.703], [0.006, 3.858, 14.746], [1.956, 9.66, 14.698], [0.005, 7.708, 14.742], [2.049, 13.523, 14.715], [-0.026, 11.561, 14.716], [0.044, 15.401, 14.698], [0.0, 1.928, 12.765], [2.004, 0.0, 12.765], [0.0, 5.784, 12.765], [2.004, 3.856, 12.765], [0.0, 9.64, 12.765], [2.004, 7.712, 12.765], [0.0, 13.496, 12.765], [2.004, 11.568, 12.765], [2.004, 15.424, 12.765], [2.004, 1.928, 10.836], [0.0, 0.0, 10.836], [2.004, 5.784, 10.836], [0.0, 3.856, 10.836], [2.004, 9.64, 10.836], [0.0, 7.712, 10.836], [2.004, 13.496, 10.836], [0.0, 11.568, 10.836], [0.0, 15.424, 10.836], [0.0, 1.928, 8.907], [0.0, 17.351, 8.907], [0.0, 5.784, 8.907], [2.004, 3.856, 8.907], [0.0, 9.64, 8.907], [2.004, 7.712, 8.907], [0.0, 13.496, 8.907], [2.004, 11.568, 8.907], [2.004, 15.424, 8.907], [2.004, 1.928, 7.0], [0.0, 0.0, 7.0], [2.004, 5.784, 7.0], [0.0, 3.856, 7.0], [2.004, 9.64, 7.0], [0.0, 7.712, 7.0], [2.004, 13.496, 7.0], [0.0, 11.568, 7.0], [0.0, 15.424, 7.0]]}, "structure_after_dft": {"cell_A": [[4.007, 0.0, 0.0], [-2.004, 17.351, 0.0], [0.0, 0.0, 29.392]], "symbols": ["In", "In", "Se", "Se", "In", "In", "Se", "Se", "In", "In", "Se", "Se", "In", "In", "Se", "Se", "In", "In", "Se", "Se", "Pd", "Pd", "Pd", "Pd", "Pd", "Pd", "Pd", "Pd", "Pd", "Pd", "Pd", "Pd", "Pd", "Pd", "Pd", "Pd", "Pd", "Pd", "Pd", "Pd", "Pd", "Pd", "Pd", "Pd", "Pd", "Pd", "Pd", "Pd", "Pd", "Pd", "Pd", "Pd", "Pd", "Pd", "Pd", "Pd", "Pd", "Pd", "Pd", "Pd", "Pd", "Pd", "Pd", "Pd", "Pd"], "positions_A": [[3.053, 0.079, 20.937], [3.054, 0.168, 18.118], [3.082, 2.331, 22.332], [3.096, 2.513, 16.81], [5.085, 3.522, 21.09], [5.126, 3.536, 18.283], [5.05, 5.83, 22.384], [5.037, 5.832, 16.934], [3.047, 6.979, 21.099], [3.01, 6.952, 18.298], [3.074, 9.336, 22.281], [3.189, 9.157, 16.789], [5.076, 10.432, 20.94], [5.195, 10.366, 18.12], [5.042, 12.791, 22.13], [4.935, 12.675, 16.756], [3.039, 13.938, 20.84], [2.941, 13.957, 18.02], [3.052, 16.227, 22.168], [3.067, 16.335, 16.763], [1.98, 1.905, 14.674], [-0.017, 0.01, 14.702], [2.009, 5.779, 14.679], [0.002, 3.855, 14.719], [1.982, 9.662, 14.683], [0.008, 7.712, 14.715], [2.037, 13.521, 14.699], [-0.024, 11.56, 14.682], [0.038, 15.402, 14.671], [0.0, 1.928, 12.741], [2.004, 0.0, 12.741], [0.0, 5.784, 12.741], [2.004, 3.856, 12.741], [0.0, 9.64, 12.741], [2.004, 7.712, 12.741], [0.0, 13.496, 12.741], [2.004, 11.568, 12.741], [2.004, 15.424, 12.741], [2.004, 1.928, 10.83], [0.0, 0.0, 10.83], [2.004, 5.784, 10.83], [0.0, 3.856, 10.83], [2.004, 9.64, 10.83], [0.0, 7.712, 10.83], [2.004, 13.496, 10.83], [0.0, 11.568, 10.83], [0.0, 15.424, 10.83], [0.0, 1.928, 8.932], [0.0, 17.351, 8.932], [0.0, 5.784, 8.932], [2.004, 3.856, 8.932], [0.0, 9.64, 8.932], [2.004, 7.712, 8.932], [0.0, 13.496, 8.932], [2.004, 11.568, 8.932], [2.004, 15.424, 8.932], [2.004, 1.928, 7.039], [0.0, 0.0, 7.039], [2.004, 5.784, 7.039], [0.0, 3.856, 7.039], [2.004, 9.64, 7.039], [0.0, 7.712, 7.039], [2.004, 13.496, 7.039], [0.0, 11.568, 7.039], [0.0, 15.424, 7.039]]}}, {"contact_thickness": "6 planes", "contact_strains": [0.0303, -0.0086], "area_A2": 69.53, "weight": 0.5, "values": {"electron_barrier_eV": 0.634, "hole_barrier_eV": 1.778, "work_function_of_slab_underside_eV": 5.161, "vacuum_level_change_on_adding_sheet_eV": -0.41, "rigid_work_of_separation_J_per_m2": 1.371, "spacing_between_outer_planes_A": 2.122}, "largest_force_eV_per_A": 0.025, "structure_from_learned_potential": {"cell_A": [[4.007, 0.0, 0.0], [-2.004, 17.351, 0.0], [0.0, 0.0, 31.323]], "symbols": ["In", "In", "Se", "Se", "In", "In", "Se", "Se", "In", "In", "Se", "Se", "In", "In", "Se", "Se", "In", "In", "Se", "Se", "Pd", "Pd", "Pd", "Pd", "Pd", "Pd", "Pd", "Pd", "Pd", "Pd", "Pd", "Pd", "Pd", "Pd", "Pd", "Pd", "Pd", "Pd", "Pd", "Pd", "Pd", "Pd", "Pd", "Pd", "Pd", "Pd", "Pd", "Pd", "Pd", "Pd", "Pd", "Pd", "Pd", "Pd", "Pd", "Pd", "Pd", "Pd", "Pd", "Pd", "Pd", "Pd", "Pd", "Pd", "Pd", "Pd", "Pd", "Pd", "Pd", "Pd", "Pd", "Pd", "Pd", "Pd"], "positions_A": [[3.055, 0.096, 22.867], [3.046, 0.139, 20.045], [3.06, 2.346, 24.266], [3.091, 2.484, 18.754], [5.062, 3.535, 23.013], [5.12, 3.525, 20.198], [5.054, 5.838, 24.323], [5.04, 5.823, 18.864], [3.052, 6.989, 23.033], [3.015, 6.943, 20.222], [3.066, 9.346, 24.226], [3.163, 9.156, 18.736], [5.068, 10.444, 22.881], [5.168, 10.352, 20.057], [5.036, 12.798, 24.091], [4.959, 12.668, 18.713], [3.033, 13.95, 22.798], [2.964, 13.927, 19.98], [3.053, 16.247, 24.113], [3.059, 16.295, 18.718], [1.961, 1.906, 16.629], [-0.023, 0.01, 16.663], [2.041, 5.779, 16.636], [0.005, 3.858, 16.68], [1.956, 9.66, 16.632], [0.005, 7.709, 16.676], [2.048, 13.523, 16.65], [-0.026, 11.561, 16.647], [0.043, 15.402, 16.632], [0.0, 1.928, 14.7], [2.004, 0.0, 14.7], [0.0, 5.784, 14.7], [2.004, 3.856, 14.7], [0.0, 9.64, 14.7], [2.004, 7.712, 14.7], [0.0, 13.496, 14.7], [2.004, 11.568, 14.7], [2.004, 15.424, 14.7], [2.004, 1.928, 12.768], [0.0, 0.0, 12.768], [2.004, 5.784, 12.768], [0.0, 3.856, 12.768], [2.004, 9.64, 12.768], [0.0, 7.712, 12.768], [2.004, 13.496, 12.768], [0.0, 11.568, 12.768], [0.0, 15.424, 12.768], [0.0, 1.928, 10.835], [0.0, 17.351, 10.835], [0.0, 5.784, 10.835], [2.004, 3.856, 10.835], [0.0, 9.64, 10.835], [2.004, 7.712, 10.835], [0.0, 13.496, 10.835], [2.004, 11.568, 10.835], [2.004, 15.424, 10.835], [2.004, 1.928, 8.907], [0.0, 0.0, 8.907], [2.004, 5.784, 8.907], [0.0, 3.856, 8.907], [2.004, 9.64, 8.907], [0.0, 7.712, 8.907], [2.004, 13.496, 8.907], [0.0, 11.568, 8.907], [0.0, 15.424, 8.907], [0.0, 1.928, 7.0], [2.004, 0.0, 7.0], [0.0, 5.784, 7.0], [2.004, 3.856, 7.0], [0.0, 9.64, 7.0], [2.004, 7.712, 7.0], [0.0, 13.496, 7.0], [2.004, 11.568, 7.0], [2.004, 15.424, 7.0]]}, "structure_after_dft": {"cell_A": [[4.007, 0.0, 0.0], [-2.004, 17.351, 0.0], [0.0, 0.0, 31.323]], "symbols": ["In", "In", "Se", "Se", "In", "In", "Se", "Se", "In", "In", "Se", "Se", "In", "In", "Se", "Se", "In", "In", "Se", "Se", "Pd", "Pd", "Pd", "Pd", "Pd", "Pd", "Pd", "Pd", "Pd", "Pd", "Pd", "Pd", "Pd", "Pd", "Pd", "Pd", "Pd", "Pd", "Pd", "Pd", "Pd", "Pd", "Pd", "Pd", "Pd", "Pd", "Pd", "Pd", "Pd", "Pd", "Pd", "Pd", "Pd", "Pd", "Pd", "Pd", "Pd", "Pd", "Pd", "Pd", "Pd", "Pd", "Pd", "Pd", "Pd", "Pd", "Pd", "Pd", "Pd", "Pd", "Pd", "Pd", "Pd", "Pd"], "positions_A": [[3.052, 0.073, 22.86], [3.055, 0.178, 20.044], [3.079, 2.322, 24.26], [3.093, 2.523, 18.74], [5.082, 3.516, 23.02], [5.123, 3.542, 20.215], [5.047, 5.822, 24.317], [5.045, 5.84, 18.869], [3.044, 6.972, 23.033], [3.018, 6.956, 20.234], [3.072, 9.332, 24.21], [3.188, 9.158, 18.72], [5.074, 10.424, 22.865], [5.193, 10.368, 20.048], [5.038, 12.784, 24.051], [4.934, 12.677, 18.684], [3.035, 13.931, 22.761], [2.939, 13.962, 19.944], [3.05, 16.219, 24.089], [3.068, 16.341, 18.691], [1.983, 1.905, 16.603], [-0.014, 0.011, 16.629], [2.004, 5.779, 16.608], [-0.001, 3.856, 16.643], [1.985, 9.662, 16.611], [0.005, 7.711, 16.642], [2.034, 13.522, 16.626], [-0.021, 11.56, 16.61], [0.034, 15.401, 16.6], [0.0, 1.928, 14.667], [2.004, 0.0, 14.667], [0.0, 5.784, 14.667], [2.004, 3.856, 14.667], [0.0, 9.64, 14.667], [2.004, 7.712, 14.667], [0.0, 13.496, 14.667], [2.004, 11.568, 14.667], [2.004, 15.424, 14.667], [2.004, 1.928, 12.75], [0.0, 0.0, 12.75], [2.004, 5.784, 12.75], [0.0, 3.856, 12.75], [2.004, 9.64, 12.75], [0.0, 7.712, 12.75], [2.004, 13.496, 12.75], [0.0, 11.568, 12.75], [0.0, 15.424, 12.75], [0.0, 1.928, 10.846], [0.0, 17.351, 10.846], [0.0, 5.784, 10.846], [2.004, 3.856, 10.846], [0.0, 9.64, 10.846], [2.004, 7.712, 10.846], [0.0, 13.496, 10.846], [2.004, 11.568, 10.846], [2.004, 15.424, 10.846], [2.004, 1.928, 8.948], [0.0, 0.0, 8.948], [2.004, 5.784, 8.948], [0.0, 3.856, 8.948], [2.004, 9.64, 8.948], [0.0, 7.712, 8.948], [2.004, 13.496, 8.948], [0.0, 11.568, 8.948], [0.0, 15.424, 8.948], [0.0, 1.928, 7.05], [2.004, 0.0, 7.05], [0.0, 5.784, 7.05], [2.004, 3.856, 7.05], [0.0, 9.64, 7.05], [2.004, 7.712, 7.05], [0.0, 13.496, 7.05], [2.004, 11.568, 7.05], [2.004, 15.424, 7.05]]}}], "notes_on_the_results": {"notes": ["the sheet is chemically bound, by over 1 J/m², so mixed states may lie in its gap, and the barriers only say where the free sheet's edges would lie"]}, "run_times": ["starting structure from the learned potential PET-MAD, 2 runs (65 to 74 atoms): 71 to 72 s each on 16 vCPUs (AMD EPYC).", "r²SCAN+rVV10 relaxation in our DFT code, 2 runs (65 to 74 atoms): 444 to 726 s each on 16 vCPUs (AMD EPYC, Intel Xeon).", "r²SCAN+rVV10 single point in our DFT code (65 atoms): 306 s on 16 vCPUs (AMD EPYC).", "r²SCAN+rVV10 single points on the whole and its two parts in our DFT code, 2 runs (65 to 74 atoms): 232 to 301 s each on 16 vCPUs (AMD EPYC).", "r²SCAN+rVV10 single point in our DFT code (74 atoms): 138 s on 60 vCPUs (AMD EPYC)."]}